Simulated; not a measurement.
{"formula": "Hf2PdGa2", "space_group": "P4/mbm", "property": "orbital make-up of the electronic states", "method": {"name": "r²SCAN, with Löwdin's projections of the states", "program": "our DFT code", "known_error": "In our tests on 61 crystals, our DFT code and VASP agreed within 0.05 eV on a centre and 1 point on a share nine times in ten, but another choice of orbitals often changes a share by 10 to 60% of itself, and typically moves a centre by 0.1 eV, or by 0.3 for an early metal's d and 0.7 for a metal's p."}, "notes": ["Our DFT code projects the states on free atoms' orbitals, made orthogonal by Löwdin's method, and our own script averages over energy, so counts and shares are approximate.", "A shell's centre is the mean energy of the middle 80% of its filled states, over all its element's atoms, and its marks are the means around their 10% and 90% points. Its count includes its share of the bonds, so a formally empty shell has one too.", "Energies are from the Fermi level, and states are counted down to −12 eV, or −17 for Hf 5d, Ga 4s and Ga 4p. A shell may have gaps between its marks, so its centre is a mean and needn't be a level. Weight in a distant band can pull a mark far out, and the centre too.", "Densities of states are of both spins, and are converged to about 5%, except beside narrow peaks and in dips. Those at the Fermi level are averaged over about 0.1 eV, so beside a steep edge they take in its tail.", "The rest of the states lies in shells that aren't named, such as most elements' outer s, or in no orbital, as between the atoms. Most metals' empty p shells aren't projected on, so their neighbours' counts and shares take in part of that weight.", "These states are calculated without spin–orbit coupling, which would split Hf 5d."], "structure": {"cell": {"a": 6.498, "c": 4.138}, "sites": [["Hf", "4g", 0.1698, 0.6698, 0], ["Pd", "2b", 0, 0, 0.5], ["Ga", "4h", 0.3639, 0.8639, 0.5]], "relaxed_in": "r²SCAN", "starting_structure": "a calculated one from the Alexandria database"}, "values": {"filled_shells": {"Hf 5d": {"electrons_per_atom": 3.0, "centre_eV": -2.18, "lower_mark_eV": -6.1, "upper_mark_eV": -0.4}, "Pd 4d": {"electrons_per_atom": 9.1, "centre_eV": -3.59, "lower_mark_eV": -4.9, "upper_mark_eV": -2.2}, "Ga 4s": {"electrons_per_atom": 1.0, "centre_eV": -7.15, "lower_mark_eV": -9.4, "upper_mark_eV": -2.8}, "Ga 4p": {"electrons_per_atom": 2.4, "centre_eV": -3.08, "lower_mark_eV": -6.9, "upper_mark_eV": -0.9}}, "states_at_the_fermi_level_per_eV_per_atom": 0.36, "mean_states_per_eV_per_atom_in_ranges_from_the_fermi_level": {"−1.5 to 0 eV": 0.59, "−0.3 to 0 eV": 0.46, "0 to 0.3 eV": 0.36, "0 to 1.5 eV": 0.45}, "shares_at_the_fermi_level_percent": {"Hf 5d": 66, "Ga 4p": 16, "Pd 4d": 9, "Ga 4s": 2, "the rest": 7}, "states_at_the_fermi_level_per_eV_per_atom_of_its_element": {"Hf 5d": 0.58, "Pd 4d": 0.17, "Ga 4s": 0.017, "Ga 4p": 0.14}}, "ground_state": {"method": "r²SCAN", "program": "our DFT code", "energy_above_hull_meV_per_atom": 3, "magnetic_order": "none"}, "notes_on_the_results": {"notes": ["Within 1.5 eV of the Fermi level the density of states, per eV and atom and averaged over about 0.1 eV, is highest (0.84) at −1.40 eV. Within 1.5 eV of the Fermi level it is lowest (0.25) at +0.60 eV."]}, "run_times": {"this_property": ["Our DFT code, r²SCAN single point with density of states (10 atoms, 324 k-points, 1,600-point k-mesh for the density of states): 37 s on 16 vCPUs (AMD EPYC)."]}}